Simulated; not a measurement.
{"material": "amorphous Al₂O₃ on InGaAs₂", "family": "amorphous insulators on silicon, germanium and other cubic channels", "design": {"channel": "InGaAs2", "host": "Al", "guest": null, "share": 0.4, "nitrogen": 0}, "what": "one periodic stack of amorphous Al₂O₃ and InGaAs₂(001), with two interfaces", "formula": "Al68Ga24In24As40O114", "method": "A stack is periodic, with two abrupt interfaces on InGaAs₂(001), and has no native oxide, interlayer, hydrogen or fixed charge. Both of the channel's faces end in Ga and In. The insulator has just enough extra anions to take the electrons of the faces' cut bonds. The channel is an unstrained, ordered cell of eight atoms, and not a random alloy. The insulator was melted and quenched between the faces by the learned potential PET-MAD, with every mass set to 25 u, under restraints that keep the channel whole, its back bonds free of anions, the anions apart and the film unpolarised. Then r²SCAN relaxed it for up to about eight steps at one k-point, with the channel's inner planes held, and lined up the two sides by the potentials at their atoms. The insulator's edges are medians over 6 cells of the glass alone, which PET-MAD quenched and r²SCAN relaxed. They are from PBE0 with 1/ε∞ of exact exchange, in one snapshot of PET-MAD's zero-point and 300 K vibrations. The channel's edges are HSE06's at r²SCAN's lattice, with the valence edge raised as spin–orbit coupling raises r²SCAN's. The code is our DFT code, but for the channel's lattice and spin–orbit shift and the glass's ε∞, which are VASP's.", "check_against_measurements": {"summary": "This method failed its check, against internal photoemission from one group on 12 channels and photoemission from seven groups on silicon. Between channels, a change in the insulator's conduction edge over the channel's valence edge was 0.68 eV off (root mean square), where 0.5 was allowed and predicting no change gives 0.70. A change of insulator was 0.69 eV off for electrons, against 0.64, and 0.87 for holes, against 0.92. Without silica, both were about twice as far off as predicting no change. Against internal photoemission, the conduction edges of insulators other than silica lay 0.5 eV too low on silicon, on average, and 0.5 eV too high on germanium. Barriers for holes were 0.7 eV too high on average, and Al₂O₃'s and HfO₂'s on silicon 0.9 to 2.3 eV too high. Nine of the alloy channels weren't compared, SiGe among them. The channel's gap, which the barrier for electrons subtracts, is unchecked, as are the density, the permittivity and the bonds.", "properties": {}}, "caveats": ["The potential feels no long-range field, and it sets where the ions near the interface end up, and so the interface's dipole. Melting eight pairs again in r²SCAN moved their mean barriers by up to 0.7 eV, and the standard errors leave that out.", "A stack has a gap if r²SCAN gives it over 0.3 eV at its one k-point. The others are averaged in, and the mean is unsound if they are the majority.", "By our own rule, a cell is partly crystallised if its cations' strongest Bragg peak is over half a perfect crystal's. Glassy ones have 0.15 to 0.4 of it, and some lie between.", "The hybrid's gaps of these glasses can miss those of real films by about 2 eV either way. Silica's is 9.9 eV against a measured 8.9 (Afanas'ev and Stesmans, 2000)."], "against_photoemission": "In this design's mean, the insulator's conduction edge over the channel's valence edge is 0.17 eV above one group's measured value, and the barrier for holes is 1.03 eV above what follows from that group's gap of the insulator.", "this_stack": {"electron_barrier_ev": 3.002, "hole_barrier_ev": 3.727, "r2scan_gap_at_one_k_point_ev": 1.507}, "mean_of_all_stacks": {"electron_barrier_ev": 3.103, "hole_barrier_ev": 3.626, "percent_with_a_gap": 100.0}, "partly_crystallised": false, "strongest_bragg_peak_of_the_cations": 0.153, "mean_atom_of_the_channel_faces": {"bonds_to_insulator_anions": 2.125, "bonds_to_insulator_cations": 0.5, "bonds_along_the_face": 0.0, "share_with_under_four_bonds": 0.125}, "largest_force_left_ev_angstrom": 0.056, "quench_ps": 13.8, "structure_from_learned_potential": {"lattice_angstrom": [[11.782, 0.0, 0.0], [0.0, 11.782, 0.0], [0.0, 0.0, 32.574]], "sites_fractional": [["Ga", 0.0015, 0.9978, 0.4459], ["In", 0.2223, 0.2346, 0.4552], ["Ga", 0.9475, 0.4748, 0.4528], ["In", 0.2566, 0.7673, 0.4541], ["Ga", 0.5235, 0.0301, 0.4535], ["In", 0.7388, 0.2384, 0.4526], ["Ga", 0.5507, 0.5375, 0.4564], ["In", 0.7746, 0.7791, 0.4408], ["As", 0.1009, 0.3751, 0.4106], ["As", 0.3915, 0.1468, 0.4089], ["As", 0.1282, 0.8841, 0.4044], ["As", 0.4015, 0.6364, 0.4135], ["As", 0.6155, 0.3787, 0.4083], ["As", 0.8867, 0.1328, 0.4064], ["As", 0.6136, 0.8905, 0.4056], ["As", 0.8958, 0.6285, 0.4053], ["Ga", 0.0021, 0.2534, 0.3607], ["In", 0.2635, 0.014, 0.3621], ["Ga", 0.0123, 0.7548, 0.3611], ["In", 0.2542, 0.5065, 0.3677], ["Ga", 0.5, 0.261, 0.3611], ["In", 0.7541, 0.0065, 0.3606], ["Ga", 0.5033, 0.7533, 0.3623], ["In", 0.7518, 0.5023, 0.3624], ["As", 0.1151, 0.125, 0.3165], ["As", 0.385, 0.375, 0.3165], ["As", 0.1151, 0.625, 0.3165], ["As", 0.385, 0.875, 0.3165], ["As", 0.6151, 0.125, 0.3165], ["As", 0.885, 0.375, 0.3165], ["As", 0.6151, 0.625, 0.3165], ["As", 0.885, 0.875, 0.3165], ["Ga", 0.0, 0.0, 0.2713], ["In", 0.25, 0.25, 0.2713], ["Ga", 0.0, 0.5, 0.2713], ["In", 0.25, 0.75, 0.2713], ["Ga", 0.5, 0.0, 0.2713], ["In", 0.75, 0.25, 0.2713], ["Ga", 0.5, 0.5, 0.2713], ["In", 0.75, 0.75, 0.2713], ["As", 0.1151, 0.375, 0.2261], ["As", 0.385, 0.125, 0.2261], ["As", 0.1151, 0.875, 0.2261], ["As", 0.385, 0.625, 0.2261], ["As", 0.6151, 0.375, 0.2261], ["As", 0.885, 0.125, 0.2261], ["As", 0.6151, 0.875, 0.2261], ["As", 0.885, 0.625, 0.2261], ["Ga", 0.0, 0.25, 0.1808], ["In", 0.25, 0.0, 0.1808], ["Ga", 0.0, 0.75, 0.1808], ["In", 0.25, 0.5, 0.1808], ["Ga", 0.5, 0.25, 0.1808], ["In", 0.75, 0.0, 0.1808], ["Ga", 0.5, 0.75, 0.1808], ["In", 0.75, 0.5, 0.1808], ["As", 0.1151, 0.125, 0.1356], ["As", 0.385, 0.375, 0.1356], ["As", 0.1151, 0.625, 0.1356], ["As", 0.385, 0.875, 0.1356], ["As", 0.6151, 0.125, 0.1356], ["As", 0.885, 0.375, 0.1356], ["As", 0.6151, 0.625, 0.1356], ["As", 0.885, 0.875, 0.1356], ["Ga", 0.9992, 0.0025, 0.0925], ["In", 0.2568, 0.2457, 0.0892], ["Ga", 0.002, 0.4986, 0.0915], ["In", 0.2502, 0.7508, 0.0923], ["Ga", 0.5043, 0.0017, 0.0878], ["In", 0.7547, 0.2437, 0.0887], ["Ga", 0.507, 0.4983, 0.0911], ["In", 0.7435, 0.7523, 0.0869], ["As", 0.1239, 0.3807, 0.0463], ["As", 0.3849, 0.1194, 0.0402], ["As", 0.124, 0.8898, 0.0507], ["As", 0.3828, 0.6175, 0.049], ["As", 0.6319, 0.3812, 0.0417], ["As", 0.8941, 0.1189, 0.043], ["As", 0.621, 0.8853, 0.0364], ["As", 0.8931, 0.6244, 0.0452], ["Ga", 0.0291, 0.2394, 0.0017], ["In", 0.2389, 0.9912, 0.9908], ["Ga", 0.0169, 0.7598, 0.0071], ["In", 0.2202, 0.5355, 0.0012], ["Ga", 0.4868, 0.2743, 0.0043], ["In", 0.8037, 0.9846, 0.9864], ["Ga", 0.4536, 0.7771, 0.0111], ["In", 0.8074, 0.4681, 0.9976], ["O", 0.9874, 0.2549, 0.9006], ["Al", 0.3103, 0.9474, 0.5977], ["O", 0.138, 0.6841, 0.9825], ["O", 0.0254, 0.3805, 0.5777], ["O", 0.8891, 0.8845, 0.8135], ["O", 0.2992, 0.7969, 0.6024], ["Al", 0.9499, 0.4879, 0.5496], ["O", 0.1568, 0.1538, 0.7032], ["O", 0.5957, 0.1684, 0.8715], ["O", 0.7985, 0.3913, 0.7372], ["Al", 0.1211, 0.3288, 0.8854], ["O", 0.4155, 0.772, 0.7707], ["O", 0.8104, 0.0865, 0.8684], ["Al", 0.3025, 0.7059, 0.5575], ["Al", 0.4549, 0.0407, 0.6992], ["Al", 0.5574, 0.9926, 0.5999], ["O", 0.7714, 0.6635, 0.6268], ["Al", 0.4285, 0.9041, 0.5187], ["Al", 0.5938, 0.7906, 0.8814], ["Al", 0.2587, 0.47, 0.7352], ["O", 0.0712, 0.9963, 0.7462], ["O", 0.1071, 0.8885, 0.6802], ["Al", 0.9136, 0.3793, 0.9223], ["Al", 0.2251, 0.7589, 0.942], ["O", 0.7751, 0.7981, 0.5337], ["Al", 0.1567, 0.1048, 0.5272], ["Al", 0.3883, 0.4707, 0.535], ["O", 0.3232, 0.0617, 0.9371], ["Al", 0.7638, 0.5262, 0.6026], ["Al", 0.8039, 0.7139, 0.6773], ["O", 0.294, 0.4914, 0.4956], ["Al", 0.6773, 0.3045, 0.7022], ["O", 0.1752, 0.5755, 0.7549], ["Al", 0.9917, 0.86, 0.638], ["Al", 0.0008, 0.8698, 0.7215], ["Al", 0.7156, 0.346, 0.7804], ["O", 0.1957, 0.4335, 0.8513], ["Al", 0.191, 0.01, 0.6928], ["O", 0.9292, 0.7919, 0.6809], ["O", 0.4114, 0.17, 0.7208], ["Al", 0.4934, 0.5293, 0.7608], ["O", 0.6214, 0.4447, 0.6949], ["Al", 0.908, 0.3048, 0.7094], ["Al", 0.125, 0.0625, 0.6038], ["O", 0.5297, 0.9273, 0.896], ["O", 0.6562, 0.8503, 0.78], ["O", 0.6134, 0.4874, 0.6063], ["O", 0.8143, 0.667, 0.8652], ["Al", 0.8727, 0.1529, 0.912], ["Al", 0.3771, 0.6964, 0.8153], ["O", 0.637, 0.1103, 0.5838], ["O", 0.9922, 0.8433, 0.8853], ["O", 0.4214, 0.4574, 0.6452], ["Al", 0.2184, 0.0804, 0.8379], ["Al", 0.3545, 0.4198, 0.9284], ["Al", 0.8594, 0.0293, 0.6025], ["O", 0.291, 0.8443, 0.895], ["O", 0.3137, 0.5477, 0.95], ["O", 0.6603, 0.646, 0.4746], ["Al", 0.3802, 0.9621, 0.9005], ["O", 0.8077, 0.4163, 0.4711], ["O", 0.6077, 0.2661, 0.6523], ["O", 0.7859, 0.2855, 0.9122], ["O", 0.2346, 0.3261, 0.925], ["Al", 0.468, 0.1524, 0.8429], ["O", 0.0286, 0.4828, 0.503], ["O", 0.001, 0.3091, 0.6655], ["O", 0.3922, 0.539, 0.7206], ["O", 0.1769, 0.1763, 0.8767], ["Al", 0.5332, 0.6123, 0.5956], ["Al", 0.2105, 0.7275, 0.6417], ["O", 0.6149, 0.6509, 0.9071], ["O", 0.7193, 0.2651, 0.5196], ["Al", 0.7079, 0.4134, 0.5145], ["O", 0.1026, 0.0828, 0.4784], ["O", 0.1621, 0.6814, 0.8981], ["O", 0.8518, 0.193, 0.6048], ["Al", 0.9987, 0.91, 0.9335], ["O", 0.9439, 0.622, 0.5691], ["Al", 0.7447, 0.5729, 0.8954], ["O", 0.2349, 0.7327, 0.8201], ["O", 0.4964, 0.6807, 0.6429], ["Al", 0.6758, 0.0206, 0.8909], ["O", 0.0142, 0.8513, 0.5393], ["Al", 0.7041, 0.1213, 0.5342], ["O", 0.2935, 0.4083, 0.5731], ["Al", 0.6118, 0.1073, 0.7636], ["O", 0.4971, 0.8321, 0.706], ["O", 0.8608, 0.8693, 0.6058], ["Al", 0.8619, 0.805, 0.8605], ["Al", 0.6447, 0.7355, 0.5176], ["O", 0.6444, 0.0896, 0.484], ["Al", 0.5279, 0.558, 0.8734], ["O", 0.9153, 0.8402, 0.973], ["O", 0.6515, 0.4567, 0.8719], ["O", 0.8061, 0.6169, 0.7151], ["O", 0.1693, 0.6462, 0.546], ["Al", 0.383, 0.6006, 0.6701], ["Al", 0.335, 0.4143, 0.8281], ["O", 0.314, 0.367, 0.7701], ["O", 0.0862, 0.171, 0.5708], ["O", 0.609, 0.0323, 0.7164], ["O", 0.5577, 0.8469, 0.509], ["Al", 0.1463, 0.281, 0.6753], ["Al", 0.5581, 0.8214, 0.656], ["O", 0.2963, 0.7298, 0.6868], ["O", 0.7232, 0.8725, 0.8758], ["O", 0.0505, 0.7982, 0.7667], ["Al", 0.7356, 0.9641, 0.6937], ["O", 0.7554, 0.0352, 0.6465], ["O", 0.435, 0.9684, 0.5691], ["Al", 0.9307, 0.3207, 0.6168], ["O", 0.1426, 0.1557, 0.9749], ["Al", 0.727, 0.1823, 0.6355], ["Al", 0.7018, 0.5307, 0.7313], ["Al", 0.8444, 0.1379, 0.8197], ["Al", 0.3584, 0.2146, 0.7704], ["O", 0.8849, 0.9106, 0.4699], ["O", 0.819, 0.5019, 0.9341], ["O", 0.3613, 0.0516, 0.8566], ["Al", 0.0826, 0.1459, 0.7588], ["O", 0.0325, 0.4562, 0.9001], ["O", 0.9301, 0.3438, 0.9762], ["O", 0.0836, 0.7593, 0.6156], ["O", 0.396, 0.2751, 0.829], ["O", 0.8471, 0.939, 0.7303], ["Al", 0.5594, 0.4083, 0.6472], ["O", 0.6956, 0.8223, 0.6814], ["Al", 0.3558, 0.8193, 0.723], ["O", 0.3244, 0.7961, 0.5157], ["O", 0.1456, 0.9443, 0.8344], ["Al", 0.7469, 0.7771, 0.5895], ["O", 0.9409, 0.0457, 0.9406], ["O", 0.4083, 0.5462, 0.806], ["Al", 0.0296, 0.9417, 0.7985], ["O", 0.3221, 0.9619, 0.7141], ["O", 0.9837, 0.0977, 0.8047], ["O", 0.8264, 0.0299, 0.5467], ["O", 0.5886, 0.635, 0.7426], ["O", 0.8311, 0.4219, 0.6301], ["Al", 0.1624, 0.5592, 0.4993], ["O", 0.7687, 0.2797, 0.8242], ["O", 0.2067, 0.9992, 0.5619], ["O", 0.6395, 0.6705, 0.5658], ["O", 0.4878, 0.1108, 0.7918], ["Al", 0.5631, 0.7772, 0.751], ["O", 0.0004, 0.0107, 0.6239], ["O", 0.5464, 0.4574, 0.51], ["Al", 0.1681, 0.3067, 0.5695], ["Al", 0.1672, 0.8067, 0.8637], ["O", 0.2222, 0.4038, 0.6882], ["O", 0.7163, 0.0617, 0.9401], ["O", 0.2241, 0.2396, 0.52], ["O", 0.2214, 0.1465, 0.7878], ["O", 0.7954, 0.2272, 0.6855], ["O", 0.1353, 0.6463, 0.459], ["O", 0.4484, 0.3354, 0.9572], ["O", 0.494, 0.7039, 0.8507], ["O", 0.7398, 0.067, 0.7891], ["O", 0.2033, 0.291, 0.6245], ["O", 0.4139, 0.6031, 0.5624], ["O", 0.2381, 0.0255, 0.6375], ["O", 0.3943, 0.0018, 0.4821], ["O", 0.6236, 0.4606, 0.7776], ["Al", 0.6868, 0.2994, 0.873], ["Al", 0.2254, 0.1752, 0.9294], ["Al", 0.0452, 0.7249, 0.5636], ["O", 0.622, 0.8585, 0.6062], ["O", 0.0414, 0.6291, 0.8302], ["Al", 0.781, 0.9224, 0.7793], ["Al", 0.1157, 0.6727, 0.7877], ["O", 0.7961, 0.4753, 0.5513], ["O", 0.4856, 0.9798, 0.6483], ["O", 0.3448, 0.8223, 0.9752], ["O", 0.6386, 0.2484, 0.7503], ["Al", 0.2779, 0.4289, 0.6307], ["O", 0.2557, 0.5831, 0.6359], ["Al", 0.1048, 0.5608, 0.8709], ["O", 0.997, 0.2615, 0.7474], ["O", 0.1382, 0.8892, 0.9497], ["O", 0.4135, 0.4642, 0.8797], ["Al", 0.8823, 0.8987, 0.5243]]}, "structure_after_r2scan": {"lattice_angstrom": [[11.782, 0.0, 0.0], [0.0, 11.782, 0.0], [0.0, 0.0, 32.574]], "sites_fractional": [["Ga", 0.9949, 0.9882, 0.4458], ["In", 0.2158, 0.2279, 0.4554], ["Ga", 0.9381, 0.4654, 0.453], ["In", 0.2498, 0.7554, 0.4531], ["Ga", 0.5146, 0.0234, 0.4529], ["In", 0.7319, 0.2279, 0.4528], ["Ga", 0.5434, 0.5251, 0.4562], ["In", 0.766, 0.7704, 0.4417], ["As", 0.0951, 0.3688, 0.4107], ["As", 0.3869, 0.1455, 0.4092], ["As", 0.1238, 0.8769, 0.4042], ["As", 0.398, 0.6292, 0.4126], ["As", 0.6125, 0.3711, 0.408], ["As", 0.8831, 0.1273, 0.4069], ["As", 0.6083, 0.8835, 0.4057], ["As", 0.8912, 0.6238, 0.4061], ["Ga", 0.9978, 0.2483, 0.3607], ["In", 0.2598, 0.0101, 0.3628], ["Ga", 0.0075, 0.7505, 0.3612], ["In", 0.2498, 0.5013, 0.3683], ["Ga", 0.4974, 0.2568, 0.3605], ["In", 0.7497, 0.0015, 0.3612], ["Ga", 0.5002, 0.7491, 0.3621], ["In", 0.7487, 0.4992, 0.3627], ["As", 0.1151, 0.125, 0.3165], ["As", 0.385, 0.375, 0.3165], ["As", 0.1151, 0.625, 0.3165], ["As", 0.385, 0.875, 0.3165], ["As", 0.6151, 0.125, 0.3165], ["As", 0.885, 0.375, 0.3165], ["As", 0.6151, 0.625, 0.3165], ["As", 0.885, 0.875, 0.3165], ["Ga", 0.0, 0.0, 0.2713], ["In", 0.25, 0.25, 0.2713], ["Ga", 0.0, 0.5, 0.2713], ["In", 0.25, 0.75, 0.2713], ["Ga", 0.5, 0.0, 0.2713], ["In", 0.75, 0.25, 0.2713], ["Ga", 0.5, 0.5, 0.2713], ["In", 0.75, 0.75, 0.2713], ["As", 0.1151, 0.375, 0.2261], ["As", 0.385, 0.125, 0.2261], ["As", 0.1151, 0.875, 0.2261], ["As", 0.385, 0.625, 0.2261], ["As", 0.6151, 0.375, 0.2261], ["As", 0.885, 0.125, 0.2261], ["As", 0.6151, 0.875, 0.2261], ["As", 0.885, 0.625, 0.2261], ["Ga", 0.0, 0.25, 0.1808], ["In", 0.25, 0.0, 0.1808], ["Ga", 0.0, 0.75, 0.1808], ["In", 0.25, 0.5, 0.1808], ["Ga", 0.5, 0.25, 0.1808], ["In", 0.75, 0.0, 0.1808], ["Ga", 0.5, 0.75, 0.1808], ["In", 0.75, 0.5, 0.1808], ["As", 0.1151, 0.125, 0.1356], ["As", 0.385, 0.375, 0.1356], ["As", 0.1151, 0.625, 0.1356], ["As", 0.385, 0.875, 0.1356], ["As", 0.6151, 0.125, 0.1356], ["As", 0.885, 0.375, 0.1356], ["As", 0.6151, 0.625, 0.1356], ["As", 0.885, 0.875, 0.1356], ["Ga", 0.9988, 0.0016, 0.0922], ["In", 0.2572, 0.2441, 0.0889], ["Ga", 0.0023, 0.4962, 0.0913], ["In", 0.2525, 0.7477, 0.0922], ["Ga", 0.5027, 0.001, 0.0875], ["In", 0.7526, 0.2445, 0.0885], ["Ga", 0.5072, 0.4964, 0.0909], ["In", 0.7431, 0.7511, 0.0869], ["As", 0.1178, 0.3725, 0.0459], ["As", 0.3784, 0.111, 0.0395], ["As", 0.118, 0.8803, 0.051], ["As", 0.3791, 0.6101, 0.0479], ["As", 0.6242, 0.3768, 0.0408], ["As", 0.8868, 0.1126, 0.0434], ["As", 0.6142, 0.879, 0.036], ["As", 0.8877, 0.6166, 0.0455], ["Ga", 0.0194, 0.2304, 0.0016], ["In", 0.2264, 0.9792, 0.9906], ["Ga", 0.0097, 0.7503, 0.0073], ["In", 0.2145, 0.5263, 0.001], ["Ga", 0.4774, 0.2665, 0.0042], ["In", 0.7924, 0.9743, 0.9878], ["Ga", 0.445, 0.7699, 0.0092], ["In", 0.8001, 0.4605, 0.9976], ["O", 0.9723, 0.2381, 0.9014], ["Al", 0.3036, 0.9328, 0.5981], ["O", 0.1298, 0.6732, 0.9825], ["O", 0.0132, 0.3631, 0.5774], ["O", 0.8729, 0.8678, 0.8137], ["O", 0.2911, 0.7813, 0.6014], ["Al", 0.9405, 0.4734, 0.5498], ["O", 0.1431, 0.1381, 0.7034], ["O", 0.58, 0.1542, 0.8718], ["O", 0.7839, 0.3738, 0.7367], ["Al", 0.105, 0.3128, 0.8848], ["O", 0.4015, 0.7537, 0.7698], ["O", 0.794, 0.0704, 0.8684], ["Al", 0.2952, 0.6931, 0.5562], ["Al", 0.441, 0.0221, 0.6991], ["Al", 0.5468, 0.977, 0.5994], ["O", 0.7586, 0.6465, 0.626], ["Al", 0.4208, 0.8928, 0.5174], ["Al", 0.577, 0.7743, 0.8818], ["Al", 0.2439, 0.4542, 0.7347], ["O", 0.0547, 0.9807, 0.7477], ["O", 0.0882, 0.8795, 0.6809], ["Al", 0.899, 0.3637, 0.922], ["Al", 0.2114, 0.7472, 0.9411], ["O", 0.7663, 0.7826, 0.5326], ["Al", 0.152, 0.09, 0.5265], ["Al", 0.3756, 0.4556, 0.5346], ["O", 0.3089, 0.0483, 0.9367], ["Al", 0.7528, 0.5076, 0.6036], ["Al", 0.7903, 0.6974, 0.6766], ["O", 0.2838, 0.4772, 0.4946], ["Al", 0.6655, 0.2884, 0.7022], ["O", 0.1603, 0.5602, 0.7537], ["Al", 0.9804, 0.8447, 0.6386], ["Al", 0.9849, 0.8555, 0.7219], ["Al", 0.7011, 0.3301, 0.7804], ["O", 0.181, 0.4171, 0.8505], ["Al", 0.1778, 0.9956, 0.6923], ["O", 0.9151, 0.7753, 0.6807], ["O", 0.3983, 0.151, 0.7213], ["Al", 0.4789, 0.5129, 0.7601], ["O", 0.6082, 0.4277, 0.6939], ["Al", 0.8953, 0.2875, 0.7098], ["Al", 0.1147, 0.044, 0.6024], ["O", 0.5146, 0.9111, 0.8971], ["O", 0.6413, 0.8339, 0.779], ["O", 0.6021, 0.4717, 0.6058], ["O", 0.7971, 0.6515, 0.8645], ["Al", 0.8542, 0.1361, 0.9128], ["Al", 0.363, 0.6783, 0.8144], ["O", 0.6265, 0.0932, 0.5827], ["O", 0.9709, 0.8302, 0.8863], ["O", 0.4096, 0.4386, 0.6447], ["Al", 0.2034, 0.0638, 0.838], ["Al", 0.3395, 0.4058, 0.9275], ["Al", 0.8478, 0.0117, 0.6021], ["O", 0.2782, 0.8284, 0.8947], ["O", 0.3014, 0.5357, 0.9481], ["O", 0.6502, 0.6354, 0.4736], ["Al", 0.366, 0.9473, 0.9009], ["O", 0.7999, 0.4051, 0.4717], ["O", 0.5982, 0.2489, 0.6517], ["O", 0.771, 0.271, 0.9121], ["O", 0.2199, 0.3121, 0.9244], ["Al", 0.4538, 0.1354, 0.8425], ["O", 0.0192, 0.4722, 0.503], ["O", 0.9883, 0.2921, 0.6658], ["O", 0.378, 0.5215, 0.7198], ["O", 0.1621, 0.1608, 0.8764], ["Al", 0.5225, 0.5964, 0.5949], ["Al", 0.2024, 0.7086, 0.6396], ["O", 0.599, 0.6351, 0.9074], ["O", 0.7111, 0.2523, 0.5201], ["Al", 0.6985, 0.4003, 0.5149], ["O", 0.0975, 0.0726, 0.4775], ["O", 0.1456, 0.6675, 0.8973], ["O", 0.8417, 0.1756, 0.6052], ["Al", 0.9836, 0.8967, 0.9338], ["O", 0.9384, 0.6061, 0.5701], ["Al", 0.7291, 0.5574, 0.8953], ["O", 0.221, 0.7156, 0.8192], ["O", 0.4849, 0.6633, 0.6424], ["Al", 0.6612, 0.0047, 0.8914], ["O", 0.0049, 0.8352, 0.5384], ["Al", 0.6954, 0.1077, 0.5339], ["O", 0.2823, 0.3918, 0.5726], ["Al", 0.5978, 0.0911, 0.7631], ["O", 0.4822, 0.8174, 0.7053], ["O", 0.8493, 0.8521, 0.6054], ["Al", 0.8443, 0.79, 0.861], ["Al", 0.6337, 0.7238, 0.5167], ["O", 0.6379, 0.0797, 0.4829], ["Al", 0.5129, 0.5416, 0.8738], ["O", 0.904, 0.8288, 0.9748], ["O", 0.6364, 0.4411, 0.8719], ["O", 0.7916, 0.5984, 0.7137], ["O", 0.1617, 0.6344, 0.5453], ["Al", 0.3715, 0.5821, 0.6694], ["Al", 0.3197, 0.397, 0.8271], ["O", 0.297, 0.35, 0.7693], ["O", 0.078, 0.1537, 0.5695], ["O", 0.5958, 0.0159, 0.7157], ["O", 0.5514, 0.8387, 0.5075], ["Al", 0.1338, 0.2647, 0.6752], ["Al", 0.5447, 0.8046, 0.6554], ["O", 0.2836, 0.7132, 0.6854], ["O", 0.7058, 0.8568, 0.8759], ["O", 0.0344, 0.7821, 0.7669], ["Al", 0.7222, 0.9467, 0.6936], ["O", 0.7447, 0.0178, 0.6465], ["O", 0.4257, 0.9536, 0.5681], ["Al", 0.9198, 0.3033, 0.6168], ["O", 0.1315, 0.1443, 0.9753], ["Al", 0.7188, 0.1655, 0.6367], ["Al", 0.6872, 0.514, 0.7306], ["Al", 0.8292, 0.1218, 0.82], ["Al", 0.3435, 0.1982, 0.7702], ["O", 0.8777, 0.9008, 0.4695], ["O", 0.8055, 0.4879, 0.9338], ["O", 0.3464, 0.0354, 0.8565], ["Al", 0.0675, 0.1291, 0.7597], ["O", 0.0166, 0.4399, 0.8987], ["O", 0.9192, 0.3344, 0.9764], ["O", 0.0749, 0.7465, 0.6156], ["O", 0.3827, 0.2579, 0.8271], ["O", 0.8327, 0.9222, 0.7304], ["Al", 0.5476, 0.39, 0.6463], ["O", 0.6815, 0.805, 0.6814], ["Al", 0.3408, 0.8022, 0.7224], ["O", 0.3201, 0.7817, 0.5144], ["O", 0.1309, 0.9272, 0.835], ["Al", 0.7353, 0.761, 0.5887], ["O", 0.9275, 0.0328, 0.9418], ["O", 0.3919, 0.5289, 0.8047], ["Al", 0.0132, 0.9255, 0.7993], ["O", 0.3071, 0.9448, 0.714], ["O", 0.9689, 0.0816, 0.8061], ["O", 0.8169, 0.0147, 0.5463], ["O", 0.5734, 0.6184, 0.7412], ["O", 0.8182, 0.402, 0.6305], ["Al", 0.1532, 0.5474, 0.4987], ["O", 0.7536, 0.2641, 0.8243], ["O", 0.2008, 0.9837, 0.5612], ["O", 0.625, 0.6593, 0.5647], ["O", 0.4759, 0.0909, 0.7922], ["Al", 0.5487, 0.7606, 0.75], ["O", 0.9894, 0.9936, 0.622], ["O", 0.5386, 0.4433, 0.5093], ["Al", 0.1574, 0.2903, 0.5692], ["Al", 0.158, 0.7899, 0.8626], ["O", 0.2084, 0.3884, 0.6875], ["O", 0.7072, 0.0503, 0.9398], ["O", 0.2173, 0.226, 0.52], ["O", 0.2069, 0.1294, 0.788], ["O", 0.7833, 0.2085, 0.6864], ["O", 0.128, 0.6358, 0.4585], ["O", 0.4356, 0.3265, 0.9573], ["O", 0.4783, 0.6862, 0.8505], ["O", 0.7261, 0.051, 0.7886], ["O", 0.191, 0.2747, 0.6242], ["O", 0.4029, 0.587, 0.5618], ["O", 0.2261, 0.0086, 0.6372], ["O", 0.3859, 0.9916, 0.4812], ["O", 0.609, 0.445, 0.7768], ["Al", 0.6715, 0.2843, 0.8731], ["Al", 0.2108, 0.1616, 0.9291], ["Al", 0.0367, 0.7108, 0.5636], ["O", 0.6111, 0.8433, 0.6064], ["O", 0.0268, 0.6106, 0.8292], ["Al", 0.7659, 0.906, 0.7794], ["Al", 0.0997, 0.6558, 0.7868], ["O", 0.7861, 0.4629, 0.5519], ["O", 0.4701, 0.9635, 0.6473], ["O", 0.3341, 0.8131, 0.9741], ["O", 0.6238, 0.2324, 0.7501], ["Al", 0.2659, 0.4115, 0.6302], ["O", 0.2452, 0.565, 0.6347], ["Al", 0.0901, 0.5448, 0.8702], ["O", 0.9823, 0.2444, 0.7482], ["O", 0.1242, 0.8761, 0.9494], ["O", 0.3988, 0.4464, 0.8784], ["Al", 0.8736, 0.8844, 0.5239]]}, "definitions": "The barrier for holes is the channel's valence edge less the insulator's, and that for electrons is the insulator's conduction edge less the channel's. By our own rule, the glass's valence edge passes over one filled level for every 20 anions, which in oxides usually puts it 0.2 to 0.7 eV under the highest, and with nitrogen can put it further. Its conduction edge passes over up to as many empty levels that are spread over fewer than ten atoms.", "run_times": ["r²SCAN and HSE06 on the channel's crystal in our DFT code (8 atoms): 279 s on 16 vCPUs (AMD EPYC).", "melt, quench and vibrations of the glass with PET-MAD, 6 runs (125 atoms): 1,840 to 2,189 s each on 4 vCPUs (Intel Xeon).", "r²SCAN relaxation of the glass in our DFT code, 6 runs (125 atoms): 111 to 282 s each on 16 vCPUs (AMD EPYC, Intel Xeon).", "levels of the glass in our DFT code, once with HSE06 and twice with dielectric-dependent PBE0, 6 runs (125 atoms): 141 to 354 s each on 16 vCPUs (AMD EPYC, Intel Xeon).", "melt and quench of the insulator on the channel with PET-MAD, 10 runs (270 atoms): 968 to 1,851 s each on 16 vCPUs (AMD EPYC, Intel Xeon).", "r²SCAN relaxation of the stack in our DFT code, 10 runs (270 atoms): 199 to 437 s each on 16 vCPUs (AMD EPYC, Intel Xeon)."]}